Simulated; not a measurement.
{"formula": "FeCo2", "space_group": "Cmcm", "property": "relaxed structure and formation energy", "method": {"name": "r²SCAN", "program": "dft", "known_error": "On magnetic metals in our tests, it missed measured formation enthalpies by 0.08 eV per atom and volumes by 2% on average. Its competing phases and elements may have used any of our builds. Put on one zero, their energies agreed within 0.13 meV per atom in nine of ten, but about one magnetic run in fifty ended in another state."}, "notes": ["A learned potential took the relaxation's first steps, and DFT finished it. No distortion of lower symmetry was looked for, except any that an order of spins or orbitals brings, so the crystal may be unstable against one.", "The hull is built from a list of measured and predicted phases of these elements, in the same method. Most of those were relaxed by a learned potential and then loosely by DFT, which in a few left the potential's cell as it was.", "In our tests the cohesive energies of 22 transition metals missed by 0.4 eV per atom on average, and a compound carries its elements' errors in proportion.", "The states at the Fermi level are averaged over about 0.1 eV.", "A label such as Co1 counts that element's sites, in the structure's order.", "The formation energy is relative to ferromagnetic bcc Fe and ferromagnetic fcc Co (lower in r²SCAN than its usual form).", "r²SCAN puts the magnetic metals Cr, Fe and Co too low in energy beside many of their compounds, so one that has been made can seem unstable, most of all where that element is among its competing phases. In our tests, the formation energies of CoSb, Co₂P, Zr₂Co, HfCo₂, FeGe, FeSi and Cr₃Si lay about 0.1 to 0.2 eV per atom above measured ones, but those of Pt's alloys with Cr or Fe (CrPt₃, FePt, FePt₃ and Fe₃Pt) lay about as far below.", "r²SCAN can give a metal moments that are too large, or that the real one lacks, and can choose the wrong order."], "values": {"formation_energy_eV_per_atom": -0.106, "energy_above_hull_meV_per_atom": 41, "cohesive_energy_eV_per_atom": 4.81, "band_gap_eV": 0.0, "states_at_fermi_level_per_eV_per_atom": 0.69, "unenhanced_sommerfeld_coefficient_mJ_per_K2_per_mol_of_atoms": 1.62, "density_g_per_cm3": 8.56, "volume_Å3_per_atom": 11.24, "magnetic_order": "ferromagnetic", "kind_of_order_is_decided_in_this_method": true, "net_moment_μB_per_formula_unit": 6.65, "dimensions_of_bonding": 3, "is_polar": false, "nearest_neighbours_Å": {"Fe–Co": 2.42, "Co–Co": 2.44}, "neighbours": {"Fe": "10 Co (6 at 2.42 to 2.44 and 4 at 2.82 to 2.84 Å) and 4 Fe (2 at 2.49 and 2 at 2.81 Å)", "Co1": "8 Co (4 at 2.44 to 2.46 and 4 at 2.81 to 2.83 Å) and 6 Fe (4 at 2.44 and 2 at 2.84 Å)", "Co2": "4 Fe (2 at 2.42 and 2 at 2.82 Å) and 10 Co (6 at 2.44 to 2.46 and 4 at 2.81 to 2.83 Å)"}, "lowest_mixture_of_other_formulas": [{"formula": "Fe3Co4", "space_group": "I4/mmm", "share_of_atoms": 0.778, "formation_energy_eV_per_atom": -0.189, "structure_is_from": "Alexandria"}, {"formula": "Co", "share_of_atoms": 0.222}], "energy_above_that_mixture_meV_per_atom": 41}, "structure": {"cell": {"a": 3.989, "b": 12.029, "c": 2.811}, "sites": [["Fe", "4c", 0, 0.0854, 0.25], ["Co", "4c", 0, 0.4173, 0.25], ["Co", "4c", 0, 0.7506, 0.25]], "relaxed_in": "r²SCAN", "before_relaxation": {"source": "a calculated one from the Alexandria database", "space_group": "Cmcm", "cell": {"a": 3.993, "b": 12.093, "c": 2.804}, "sites": [["Fe", "4c", 0, 0.0836, 0.25], ["Co", "4c", 0, 0.4157, 0.25], ["Co", "4c", 0, 0.7547, 0.25]]}}, "notes_on_the_results": {"notes": ["Another structure of this formula, one from Alexandria in space group P4/mmm, lies 29 meV per atom below the crystal. That structure has a formation energy of −0.135 eV per atom and 11.3 Å³ per atom, and is listed with 6 atoms in its primitive cell. On its own mesh of k-points, that structure's gap is zero in r²SCAN."]}, "run_times": {"relaxation_and_ground_state": ["The learned potential PET-OMat, first guess at the structure, which DFT may not use (6 atoms): 12 s on 4 vCPUs (AMD EPYC).", "r²SCAN single point, 20 runs: from 7 s (6 atoms, 486 k-points, light settings) to 38 s (12 atoms, 288 k-points, spin-polarised, light settings) on 4 vCPUs (AMD EPYC), summing to 6.3 min.", "r²SCAN single point, 21 runs (12 atoms, spin-polarised): from 7 s to 39 s (both of those: 336 k-points, light settings) on 16 vCPUs, summing to 4.8 min.", "r²SCAN relaxation, 3 runs (spin-polarised): from 17 s (6 atoms, 560 k-points, 6 steps) to 38 s (12 atoms, 300 k-points, 9 steps) on 16 vCPUs, summing to 81 s.", "r²SCAN single point with band energies (6 atoms, 1,296 k-points, bands at 489 k-points, spin-polarised): 12 s on 16 vCPUs (AMD EPYC).", "Together these used 2.1 vCPU-hours."]}}